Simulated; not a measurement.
{"formula": "UICl2", "space_group": "Cmcm", "property": "Bader charges", "method": {"name": "r²SCAN+rVV10, with Bader's analysis of the density", "program": "our DFT code", "known_error": "In our tests on over 100 crystals, our DFT code's and VASP's mean charges of an element differed by 0.01 e in the median, and by about 0.3 e at most, in perchlorates, where our DFT code's match a calculation with all the electrons."}, "notes": ["A Bader charge is not an oxidation state: in a salt it's usually smaller, and in an alloy it also counts how the atoms share the space.", "Our own script averages the atoms' charges, and gives any maximum of the density on a bond between two like atoms of a non-metal or metalloid to those atoms.", "The values leave out spin–orbit coupling.", "The remaining notes are on the crystal's structure and ground state.", "A partly filled 5f shell has several states in r²SCAN, and a calculation can end in one that is up to 0.1 eV per atom above the lowest, with another gap and another ranking of the magnetic orders.", "The ground state's moments on uranium are the spins alone, without the orbital moments that spin–orbit coupling brings. The real moments on uranium, and their order, may be quite different, or they may vanish.", "r²SCAN puts the filled 5f levels of uranium too high and the empty ones too low, so the real gap may be much wider than r²SCAN's, as it was by 1.5 to 2 eV in our tests of three dioxides.", "With spin–orbit coupling a gap in r²SCAN+rVV10 is usually too narrow, so it needn't be nearer the real one than the gap without.", "r²SCAN+rVV10 can choose the wrong magnetic order, or give one to a crystal that really has none."], "caution": "The crystal's structure or ground state is in some doubt; see the notes after the results.", "values": {"mean_charges_e": {"U": 2.05, "I": -0.59, "Cl": -0.73}, "mean_basin_volumes_Å3": {"U": 21.2, "I": 40.7, "Cl": 25.1}}, "structure": {"cell": {"a": 4.386, "b": 11.794, "c": 8.667}, "sites": [["U", "4c", 0, 0.258, 0.25], ["I", "4c", 0, 0.5523, 0.25], ["Cl", "8f", 0, 0.159, 0.5633]], "relaxed_in": "r²SCAN+rVV10", "starting_structure": "a calculated one from the Alexandria database"}, "ground_state": {"method": "r²SCAN+rVV10", "program": "our DFT code", "energy_above_hull_meV_per_atom": 14, "magnetic_order": "ferromagnetic"}, "notes_on_the_results": {"notes": ["The remaining notes are on the crystal's structure and ground state.", "The crystal's relaxation moved far from the starting structure.", "The crystal's strongest bonds, judged by their lengths, formed layers before its relaxation, and now form a three-dimensional network."]}, "run_times": {"this_property": ["Our DFT code, r²SCAN+rVV10 single point with Bader charges (8 atoms, 384 k-points, spin-polarised): 72 s on 16 vCPUs (Intel Xeon)."]}}